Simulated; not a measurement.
{"step": "HF* → F* + H*", "covered_by": "F*, 12 in the cell, or 11.8 a nm²", "face": "Ru(0001)", "about": "Part of a network of reactions for the thermal atomic layer deposition of Ru on itself. The slab was cut from the crystal at rev-vdW-DF2's lattice (a = 2.711, c = 4.276 Å), and is 6.4 Å thick, with its lowest 50% of atoms held. In rev-vdW-DF2's tests of this slab with Cl, CO and an adatom, a finer k-mesh than the energies' moved an energy of adsorption by up to 0.01 eV (0.5%), a wider cell (where the site was the same) by 0.01 eV (0.6%), and more held layers by 0.07 eV (3.3%), where the percentages are of those energies' mean size.", "method": "Plane-wave PAW DFT in our DFT code. rev-vdW-DF2 made the structures and vibrations, from starts that learned potentials proposed, and r²SCAN+rVV10, optB88-vdW and RPBE are single points on those structures. optB88-vdW is close kin to rev-vdW-DF2, so their agreement shows little. RPBE has no dispersion, so it binds large fragments too weakly, to the slab and to each other. A star marks what is adsorbed. Energies are electronic, with no zero-point energy unless they say so. PET-MAD ran with D3 dispersion. The slab is Ru64, with its lowest 32 atoms held, in a cell of 1.02 nm² by 22.5 Å, with a dipole correction. Its k-mesh is 2×2 shifted for structures and 3×3 shifted for energies, which are extrapolated from a Gaussian smearing of 0.2 eV. Each energy had a search for lower electronic states. rev-vdW-DF2's also tested for a magnet, and the other methods have spin only where it found one. In a bond or a structure the slab's atoms are marked (s) and the layer's (l), and z is from the slab's highest atom under the layer alone. Atoms count as bonded within 1.22 times the sum of their covalent radii plus 0.1 Å, and hollows of different stacking aren't told apart. Wavenumbers are with the slab held still, so by the reduced mass the stretch of a bond to one of its atoms is too low, by up to about half where that atom is much the lighter. The layer is held still too, so the stretch of a heavy atom's bond to one of its light atoms can be several times too low. The layer's copies are spectators, and whatever the equation names is added to them. Every structure has that same count, which stay whole on the slab but are arranged anew, and its energy is taken against the layer alone, as its own search arranged it, which needn't be the lowest way. What is added can squeeze the spectators into the rest of a small cell, which can cost more than on a wide face at this coverage. Only a metal atom that is added, bare or in a complex, may bond to spectators, and not if one of its ligands is their like. Any other bond to one counts as another species, and so as another step. Whether such a layer would form, or last at a process's temperature, isn't tested here. Each reactant and product is at its lowest found, in a cell of its own with the whole layer.", "the_layer_alone_in_rev-vdW-DF2": {"copies_by_their_bonds": {"F to 3 Ru": 8, "F to 1 Ru": 4}}, "search": "The learned potential PET-MAD began 18 scans and 40 guesses with the bonds half made, tried tops in 64 further arrangements of the spectators, and refined the lowest. DFT tried 3 of its lowest paths, and a lower one may exist. Moves between sites, of the spectators too, are taken to be faster than the step.", "known_errors": ["Against 15 barriers of small molecules on Ru, Rh, Ir and NiAl, derived from measurements (three are those of functionals that match molecular beams, one of them RPBE), the mean absolute error was 0.41 eV (46% of the mean size) in rev-vdW-DF2, 0.50 (55%) in r²SCAN+rVV10, 0.35 (39%) in optB88-vdW and 0.16 (18%) in RPBE. On average rev-vdW-DF2 put the 7 from the gas 0.56 eV (77%) too low, the 5 splittings on the surface 0.29 eV (31%) too low and the 3 recombinations 0.28 eV (22%) too high. In rev-vdW-DF2, 29 differences between them of over 0.2 eV (0.87 on average) were 58% off, and 86% had the right sign. So rev-vdW-DF2 missed our pass mark (0.2 eV and 25%, with differences under 50% off and 85% right in sign). RPBE met it. Trends between faces are barely tested. No measured case had a halogen, a precursor or a large ligand, or was on Mo or a silicide.", "That check is of clean faces. Among spectators only two values were checked, water's binding among O on Ru and CO's barrier to burning among O on Rh (with 0.44 of a layer, against the measured 0.5), and the mean absolute error was 0.18 eV (20% of the mean size) in rev-vdW-DF2, 0.33 (37%) in r²SCAN+rVV10, 0.18 (21%) in optB88-vdW and 0.27 (30%) in RPBE. These are too few for a pass.", "A lower arrangement may exist. A fragment that is no step's reactant has seldom had such a start.", "Of 161 random states and tops on covered faces, a search twice as long from another seed found one lower by over 0.1 eV for 29 (18%), by 1.12 eV at most, and only a higher one for 25. It found one for 1 of the 2 that had none.", "In 14 random cases with no spin in the narrower cells, VASP's r²SCAN+rVV10 gave the saddles' heights over their two ends within 0.008 eV of this program's on average (1.0% of their mean size), and 0.04 eV at worst."], "outcome": "The top is a saddle that was converged on DFT's forces, with a negative curvature along its mode. DFT relaxations from its two sides gave the structures before and after it. Those could stop at 0.05 eV/Å, so either may be a shelf and no true minimum.", "top_above_the_reactants_eV": {"covered": {"rev-vdW-DF2": 1.72, "r²SCAN+rVV10": 1.82, "optB88-vdW": 1.75, "RPBE": 1.78, "range": "0.10 eV, 6% of their mean size (0.10 eV without RPBE)"}, "clean": {"rev-vdW-DF2": 0.35, "r²SCAN+rVV10": 0.36, "optB88-vdW": 0.38, "RPBE": 0.48}}, "top_above_the_free_molecule_eV": {"covered": {"rev-vdW-DF2": 1.06, "r²SCAN+rVV10": 1.1, "optB88-vdW": 1.09, "RPBE": 1.61, "range": "0.55 eV, 45% of their mean size (0.04 eV without RPBE)", "signs": "agree"}, "clean": {"rev-vdW-DF2": 0.13, "r²SCAN+rVV10": 0.03, "optB88-vdW": 0.15, "RPBE": 0.52}}, "top_above_the_products_eV": {"covered": {"rev-vdW-DF2": 0.61, "r²SCAN+rVV10": 0.45, "optB88-vdW": 0.57, "RPBE": 0.69, "range": "0.24 eV, 41% of their mean size (0.16 eV without RPBE)"}, "clean": {"rev-vdW-DF2": 1.14, "r²SCAN+rVV10": 1.31, "optB88-vdW": 1.16, "RPBE": 1.05}}, "reaction_energy_eV": {"covered": {"rev-vdW-DF2": 1.11, "r²SCAN+rVV10": 1.38, "optB88-vdW": 1.18, "RPBE": 1.09, "range": "0.29 eV, 24% of their mean size (0.27 eV without RPBE)", "signs": "agree"}, "clean": {"rev-vdW-DF2": -0.79, "r²SCAN+rVV10": -0.95, "optB88-vdW": -0.78, "RPBE": -0.57}}, "rise_of_the_top_from_the_clean_face_eV": {"rev-vdW-DF2": 0.93, "r²SCAN+rVV10": 1.07, "optB88-vdW": 0.94, "RPBE": 1.09, "range": "0.16 eV, 16% of their mean size (0.14 eV without RPBE)", "signs": "agree"}, "rates": {"about": "By transition-state theory, at kT/h over the highest in free energy of the top and the two sides, with no tunnelling, diffusion or count of equivalent paths. Where two fragments meet, a constant is per site, and is to be multiplied by both coverages. The adsorbate's atoms vibrate harmonically on a rigid slab, with imaginary modes and those under 50 cm⁻¹ raised to that, which understates the entropy of what is loosely bound. They leave out the layer's own vibrations and the entropy of its arrangements.", "°C": [200, 300, 400], "forward": {"rev-vdW-DF2_zero_point_change_to_the_top_eV": -0.13, "rev-vdW-DF2_prefactor_over_the_top_at_300_°C_per_s": "1.2e+13", "log10_rate_constant_per_s": {"rev-vdW-DF2": [-4.0, -0.9, 1.2], "r²SCAN+rVV10": [-5.1, -1.8, 0.5], "optB88-vdW": [-4.3, -1.2, 1.0], "RPBE": [-4.6, -1.4, 0.8], "range": [1.1, 0.9, 0.7], "range_without_RPBE": [1.1, 0.9, 0.7]}}, "backward": {"rev-vdW-DF2_zero_point_change_to_the_top_eV": -0.06, "rev-vdW-DF2_prefactor_over_the_top_at_300_°C_per_s": "6.4e+12", "log10_rate_constant_per_s": {"rev-vdW-DF2": [6.9, 8.0, 8.8], "r²SCAN+rVV10": [8.7, 9.4, 10.0], "optB88-vdW": [7.3, 8.3, 9.0], "RPBE": [6.1, 7.3, 8.2], "range": [2.6, 2.1, 1.8], "range_without_RPBE": [1.8, 1.4, 1.2]}}, "from_the_gas": {"about": "Of an ideal gas that is trapped at every collision, and then either leaves or takes this step, on 15 sites a nm². It assumes a free way to where the path begins, which may be a ready hole in the layer, so the real chance may be orders of magnitude lower.", "collisions_per_site_and_s_at_10_Pa": [18000.0, 16000.0, 15000.0], "log10_chance_per_collision_if_the_way_in_is_free": {"rev-vdW-DF2": [-13.1, -11.2, -9.9], "r²SCAN+rVV10": [-13.5, -11.6, -10.2], "optB88-vdW": [-13.3, -11.4, -10.1], "RPBE": [-18.9, -16.0, -14.0], "range": [5.8, 4.8, 4.1], "range_without_RPBE": [0.4, 0.4, 0.3]}}}, "in_rev-vdW-DF2": {"apart": {"HF*": "F to 1 Ru", "F*": "F to 3 Ru", "H*": "H to 3 Ru"}, "along_the_path": {"before": {"eV_against_the_top_on_the_structures_mesh": -1.73, "parting_F1–H2_Å": 1.05, "bonded": "F to 1 Ru"}, "top": {"eV_against_the_top_on_the_structures_mesh": 0.0, "parting_F1–H2_Å": 1.44, "bonded": "F to 1 Ru; H to 2 Ru"}, "after": {"eV_against_the_top_on_the_structures_mesh": -0.32, "parting_F1–H2_Å": 2.13, "bonded": "F to 1 Ru; H to 3 Ru"}}, "at_the_top": {"bonds_to_the_slab_Å": {"F1–Ru(s)": [2.0], "H2–Ru(s)": [1.77, 2.02]}, "bader_charge_e": -0.32, "bader_charges_e": {"F1": -0.52, "H2": 0.2}, "work_function_eV": {"the_layer_alone": 7.5, "with_it": 7.89}, "wavenumbers_cm-1": "740i 155 246 496 710 996", "to_the_nearest_spectators_Å": ["H2–F(l) 2.31", "H2–F(l) 2.35", "H2–F(l) 2.64"], "structure_Å": "F1 0.00 0.00 1.95; H2 -0.95 -0.87 1.31; Ru(s) 0.12 0.19 -0.04; Ru(s) -1.28 -2.11 0.10; F(l) -2.89 0.25 1.86; F(l) 0.11 -2.95 1.56; F(l) -2.69 -2.82 1.62"}}, "notes": ["HF* is bound differently on the clean face (no bond to the slab), so the two faces' values are of unlike states."], "notes_on_the_results": {"doubts": ["In rev-vdW-DF2 1 of 6 starts of HF* didn't stay as they were. The lowest of those bonded to a spectator, or changed or pushed off one, 0.31 eV above the given state."]}, "run_times": ["a search for a fragment's layers with the learned potential PET-MAD (88 atoms): 1,569 s on 16 vCPUs (AMD EPYC).", "anneals by molecular dynamics, and relaxations with a learned potential, and not DFT (76 atoms): 120 s on one shared H100.", "relaxations with a learned potential, and not DFT (76 atoms): 2 s on one shared H100.", "rev-vdW-DF2 relaxation of a slab in our DFT code, 4 runs (76 atoms): 44 to 110 s each on 16 vCPUs (AMD EPYC).", "rev-vdW-DF2 single point on a slab in our DFT code, with a search for lower electronic states, 3 runs (76 to 78 atoms): 32 to 369 s each on 16 vCPUs (AMD EPYC, Intel Xeon).", "a search for a fragment's poses with the learned potential PET-MAD (66 atoms): 107 s on 16 vCPUs (AMD EPYC).", "a search for a step's saddles with the learned potential PET-MAD, 2 runs (66 to 78 atoms): 487 to 1,214 s each on 16 vCPUs (AMD EPYC, Intel Xeon).", "a search for a fragment's poses among spectators with the learned potential PET-MAD (78 atoms): 247 s on 16 vCPUs (AMD EPYC).", "rev-vdW-DF2 search for a saddle and its ends in our DFT code, with the learned potential PET-MAD choosing the steps (78 atoms): 1,353 s on 16 vCPUs (Intel Xeon).", "r²SCAN+rVV10 single point on a slab in our DFT code, with a search for lower electronic states, 2 runs (76 to 78 atoms): 122 to 310 s each on 16 vCPUs (AMD EPYC).", "optB88-vdW single point on a slab in our DFT code, with a search for lower electronic states, 2 runs (76 to 78 atoms): 39 to 75 s each on 16 vCPUs (AMD EPYC).", "RPBE single point on a slab in our DFT code, with a search for lower electronic states, 2 runs (76 to 78 atoms): 35 to 39 s each on 16 vCPUs (AMD EPYC).", "rev-vdW-DF2 force constants of an adsorbate by finite differences in our DFT code (78 atoms): 197 s on 16 vCPUs (Intel Xeon)."]}